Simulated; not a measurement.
{"material": "amorphous Sn₇₅Zn₁₈Ga₇ oxide", "family": "amorphous oxide semiconductors", "design": {"base": "Sn", "second": "Ga", "second_percent": 7, "third": "Zn", "third_percent": 18, "fourth": null, "fourth_percent": 0}, "nominal_atomic_percent": {"Ga": 2.51, "O": 64.09, "Sn": 26.93, "Zn": 6.46}, "method": "The learned potential PET-MAD-S 1.6 cooled 6 melts of about 99 atoms (starting temperature 3400 to 3700 K) at 74 to 82 K/ps, with its pressure corrected to DFT's, to 45% of their starting temperature, and then to 300 K in a few ps. r²SCAN+rVV10 then relaxed each glass's atoms and volume at 0 K. Springs kept the hot anions from pairing. So fast a quench leaves more disorder than a real glass has, and the composition may really crystallise or unmix. VASP then calculated the cells in r²SCAN+rVV10 at one k-point, without spin. A cell counts as relaxed if no force is over 0.15 eV/Å. A learned potential proposes how the ions follow a strain or a field, and directions in which it slides are pinned. That can leave one cell's modulus a fifth too high. The moduli are Voigt's averages, an upper bound. Neighbours are counted within 1.32 times the cation's usual distance to its three nearest anions, and their means are over the cations. The mean bond length averages each kind of bond's median. The formation energy is from the elements' crystals and molecules, whose runs had their own cutoff and k-meshes, with no correction. The electrons' responses are plain r²SCAN's. ε∞ is from our DFT code, by perturbation theory on a 3×3×3 mesh, with the cells as VASP had relaxed them. The ions' part of κ is VASP's, with Born charges from a finite field at one k-point. The spectrum is VASP's, of independent electrons on a 3×3×3 mesh, with the empty bands raised by HSE06's shift. Tauc's line is fitted where α is 30,000 to 200,000 per cm, and no gap is given where it ends well below the cells' lowest transitions. The index is at 633 nm, from our DFT code's ε∞, with that spectrum's dispersion.", "check_against_measurements": {"summary": "Against measurements on dense films and bulk glasses of oxides and oxynitrides, this method's mean error, and its root-mean-square error in a change, were: density 1% low and 5% (45 cases); Young's modulus 18% low and 21% (29 cases); index 1% high and 3% (34 cases); dielectric constant κ 3% low and 37% (76 cases); Tauc gap 13% low and 23% (31 cases, and 1 with no value). Over amorphous materials of all sorts, they were 1% high and 2% for 50 bond lengths, and 1% high and 13% for 53 coordination numbers. No formation energy or thermal conductivity was compared. Those cases had ε∞ from VASP's finite field at one k-point, so the index and κ with our DFT code's ε∞ haven't been compared with measurements.", "properties": {"density": {"bar": "met", "least_change_taken_as_resolved": "12%"}, "Young's modulus": {"bar": "missed, with an error in a change of 21% (23% among films), against a bar of 11% and 64% for predicting no change", "least_change_taken_as_resolved": "26%"}, "refractive index": {"bar": "missed, with an error in a change of 4.1% among films, against a bar of 3.5% and 19% for predicting no change", "least_change_taken_as_resolved": "7%"}, "dielectric constant κ": {"bar": "missed, with an error in a change of 37% (45% among films), against a bar of 15% and 90% for predicting no change", "least_change_taken_as_resolved": "57%"}, "mean bond length": {"bar": "missed, with an error in a change of 2.7% among films, against a bar of 2% and 22% for predicting no change", "least_change_taken_as_resolved": "4%"}, "mean coordination number": {"bar": "missed, with an error in a change of 13% (15% among films), against a bar of 10% and 69% for predicting no change", "least_change_taken_as_resolved": "17%"}}}, "density_g_per_cm3": {"mean": 6.385, "standard_error": 0.033, "cells": 6}, "youngs_modulus_gpa": {"mean": 123.35, "standard_error": 4.059, "cells": 6}, "refractive_index": {"mean": 2.135, "standard_error": 0.015, "cells": 4}, "static_dielectric_constant": {"mean": 14.233, "standard_error": 0.355, "cells": 4}, "tauc_gap_ev": {"mean": 2.155, "standard_error": 0.063, "cells": 4}, "mean_coordination": {"mean": 5.57, "standard_error": 0.053, "cells": 6}, "mean_bond_length_angstrom": {"mean": 2.053, "standard_error": 0.004, "cells": 6}, "formation_energy_ev_per_atom": {"mean": -1.725, "standard_error": 0.005, "cells": 6}, "reuss_lower_bound_on_youngs_modulus_gpa": 111.273, "neighbours": {"Ga": {"O": {"number": 4.929, "median_distance_angstrom": 1.917}}, "O": {"Ga": {"number": 0.181, "median_distance_angstrom": 1.917}, "Sn": {"number": 2.463, "median_distance_angstrom": 2.068}, "Zn": {"number": 0.476, "median_distance_angstrom": 2.023}}, "Sn": {"O": {"number": 5.845, "median_distance_angstrom": 2.068}}, "Zn": {"O": {"number": 4.667, "median_distance_angstrom": 2.023}}}, "spectrum": {"note": "Near and below the gap it includes the defect states that so fast a quench leaves.", "photon_energy_ev": [1.2, 1.7, 2.2, 2.7, 3.2, 3.7, 4.2, 4.7, 5.2], "epsilon_2": [0.0, 0.0, 0.075, 0.175, 0.403, 0.788, 1.005, 1.297, 1.488]}, "notes_on_the_results": {"remarks": ["HSE06's highest filled and lowest empty levels at Γ, which may be a defect's, lie 2.02, 2.18, 2.07, 1.87 eV apart in the cells. It puts the six levels on each side of the gap 1.16 eV further apart, on average, than r²SCAN does.", "Tauc's line is fitted to the cells' mean r²SCAN spectrum of independent electrons, raised by that much, where α is 30,000 to 200,000 cm⁻¹. α first reaches 10,000 cm⁻¹ at 2.70 eV and 100,000 cm⁻¹ at 4.30 eV.", "The cells' own indices are 2.154, 2.113, 2.107, 2.166, and those cells' mean density is 6.347 g/cm³.", "These cells' mean spectrum absorbs at the index's wavelength (α is about 1,000 cm⁻¹), so that figure is the real part."]}, "run_times": ["r²SCAN response to a field in our DFT code, 4 runs (98 to 100 atoms): 27 to 30 s each on one H100."]}